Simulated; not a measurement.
{"formula": "Ti3Au2Ga", "space_group": "P4/mmm", "property": "magnetic moments under pressure", "method": {"name": "r²SCAN, from cells of slightly less and more volume with the shape and atoms relaxed, at 0 K", "program": "dft", "known_error": "In our tests of r²SCAN on three strongly magnetic metals, the net moment's fall with pressure was within 12% of the measured one in two of them, but three times too small in YFe₂, and in 29 crystals whose d ln m/d ln V was 1 or more, another meta-GGA found no magnetic order in half, and typically differed by a factor of two in the rest."}, "notes": ["The values leave out spin–orbit coupling.", "The remaining notes are on the crystal's structure and ground state.", "r²SCAN can give a metal moments that are too large, or that the real one lacks, and can choose the wrong order."], "caution": "The crystal's structure or ground state is in some doubt; see the notes after the results.", "values": {"log_moment_slope_with_log_volume": 1.16, "hydrostatic_bulk_modulus_GPa": 139}, "structure": {"cell": {"a": 2.898, "c": 11.777}, "sites": [["Ti", "1a", 0, 0, 0], ["Ti", "2g", 0, 0, 0.3393], ["Au", "2h", 0.5, 0.5, 0.1691], ["Ga", "1d", 0.5, 0.5, 0.5]], "relaxed_in": "r²SCAN", "starting_structure": "a calculated one from the Alexandria database"}, "ground_state": {"method": "r²SCAN", "program": "dft", "energy_above_hull_meV_per_atom": 31, "magnetic_order": "ferrimagnetic", "kind_of_order_is_decided_in_this_method": false}, "notes_on_the_results": {"notes": ["With 2% less and more volume (steps of 0.02 in ln V), and the shape and atoms relaxed, in the same magnetic order, the pressure changes by +2.89 and −2.66 GPa, which is a bulk modulus of 139 GPa. Each 1% of volume changes a by 0.37% and c by 0.27%.", "The integral of the spin density's size, which is 0.49 μB per atom, changes by −2.60% when squeezed and by +2.02% when stretched, so d ln m/d ln V is 1.16. The net moment changes by −0.033 and +0.020 μB per formula unit.", "The remaining notes are on the crystal's structure and ground state.", "The magnetic order is undecided, since the lowest states are too close to rank with confidence."]}, "run_times": {"this_property": ["r²SCAN relaxation in a fixed cell, 5 runs (6 atoms, 864 k-points, spin-polarised): from 8 s (1 step) to 30 s (3 steps) on 16 vCPUs, summing to 79 s."]}}